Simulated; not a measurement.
{"formula": "Mn2Pd6Sb", "space_group": "C2/m", "property": "relaxed structure and formation energy", "method": {"name": "r²SCAN", "program": "dft", "known_error": "On magnetic metals in our tests, it missed measured formation enthalpies by 0.08 eV per atom and volumes by 2% on average. Its competing phases and elements may have used any of our builds. Put on one zero, their energies agreed within 0.13 meV per atom in nine of ten, but about one magnetic run in fifty ended in another state."}, "notes": ["A learned potential took the relaxation's first steps, and DFT finished it. No distortion of lower symmetry was looked for, except any that an order of spins or orbitals brings, so the crystal may be unstable against one.", "The values with spin–orbit coupling rest on a further run, with no atom moved and the spins started along c. All the others leave it out.", "The hull is built from a list of measured and predicted phases of these elements, in the same method. Most of those were relaxed by a learned potential and then loosely by DFT, which in a few left the potential's cell as it was.", "In our tests the cohesive energies of 22 transition metals missed by 0.4 eV per atom on average, and a compound carries its elements' errors in proportion.", "The states at the Fermi level are averaged over about 0.1 eV.", "A label such as Pd1 counts that element's sites, in the structure's order.", "The formation energy is relative to antiferromagnetic δ-Mn (lower in r²SCAN than its usual form), fcc Pd (ferromagnetic in r²SCAN, unlike the real metal; the moments lower that metal by about 10 meV per Pd atom) and rhombohedral Sb.", "Our list of phases has no other structure of this formula, so none was compared.", "r²SCAN can give a metal moments that are too large, or that the real one lacks, and can choose the wrong order."], "structure": {"cell": {"a": 8.581, "b": 4.102, "c": 8.239, "beta": 104.6}, "sites": [["Mn", "4i", 0.313, 0, 0.7541], ["Pd", "4i", 0.0081, 0, 0.3303], ["Pd", "4i", 0.3378, 0, 0.4471], ["Pd", "4i", 0.3398, 0, 0.1053], ["Sb", "2a", 0, 0, 0]], "relaxed_in": "r²SCAN", "before_relaxation": {"source": "a calculated one from the Alexandria database", "space_group": "C2/m", "cell": {"a": 8.657, "b": 4.115, "c": 8.299, "beta": 104.98}, "sites": [["Mn", "4i", 0.3129, 0, 0.7545], ["Pd", "4i", 0.0081, 0, 0.3296], ["Pd", "4i", 0.3379, 0, 0.4465], ["Pd", "4i", 0.3393, 0, 0.1066], ["Sb", "2a", 0, 0, 0]]}}, "values": {"formation_energy_eV_per_atom": -0.396, "energy_above_hull_meV_per_atom": 72, "cohesive_energy_eV_per_atom": 4.13, "band_gap_eV": 0.0, "states_at_fermi_level_per_eV_per_atom": 0.56, "unenhanced_sommerfeld_coefficient_mJ_per_K2_per_mol_of_atoms": 1.31, "density_g_per_cm3": 10.3, "volume_Å3_per_atom": 15.59, "magnetic_order": "antiferromagnetic", "kind_of_order_is_decided_in_this_method": true, "net_moment_μB_per_formula_unit": 0.0, "formation_energy_with_spin_orbit_eV_per_atom": -0.391, "band_gap_with_spin_orbit_eV": 0.0, "states_at_fermi_level_with_spin_orbit_per_eV_per_atom": 0.56, "dimensions_of_bonding": 3, "is_polar": false, "nearest_neighbours_Å": {"Mn–Pd": 2.59, "Pd–Sb": 2.71}, "neighbours": {"Mn": "10 Pd at 2.59 to 2.91 Å and 2 Sb at 3.04 Å [cuboctahedron]", "Pd1": "3 Mn (1 at 2.67 and 2 at 2.75 Å), 1 Sb at 2.71 Å and 8 Pd at 2.75 to 2.89 Å [cuboctahedron]", "Pd2": "3 Mn (1 at 2.59 and 2 at 2.75 Å) and 9 Pd at 2.70 to 2.85 Å [cuboctahedron]", "Pd3": "3 Sb (2 at 2.73 and 1 at 2.82 Å), 5 Pd (1 at 2.82, 2 at 2.87 and 2 at 2.89 Å) and 4 Mn (2 at 2.83, 1 at 2.85 and 1 at 2.91 Å) [cuboctahedron]", "Sb": "8 Pd (2 at 2.71, 4 at 2.73 and 2 at 2.82 Å) and 4 Mn at 3.04 Å [cuboctahedron]"}, "lowest_mixture_of_other_formulas": [{"formula": "Pd8Sb3", "space_group": "R-3c", "share_of_atoms": 0.407, "formation_energy_eV_per_atom": -0.45, "structure_is_from": "the Materials Project"}, {"formula": "MnPd2", "space_group": "Pnma", "share_of_atoms": 0.356, "formation_energy_eV_per_atom": -0.454, "structure_is_from": "the Materials Project"}, {"formula": "Mn7Pd9", "space_group": "I4/mmm", "share_of_atoms": 0.237, "formation_energy_eV_per_atom": -0.521, "structure_is_from": "the Materials Project"}], "energy_above_that_mixture_meV_per_atom": 72}, "run_times": {"relaxation_and_ground_state": ["The learned potential PET-OMat, first guess at the structure, which DFT may not use (9 atoms): 9 s on 4 vCPUs (AMD EPYC).", "r²SCAN single point (9 atoms, 72 k-points, spin-polarised): 14 s on 4 vCPUs (AMD EPYC).", "r²SCAN single point, 17 runs (spin-polarised): from 9 s (9 atoms, 240 k-points, light settings) to 51 s (18 atoms, 392 k-points) on 16 vCPUs (AMD EPYC), summing to 6.0 min.", "r²SCAN relaxation, 4 runs (spin-polarised): from 22 s (9 atoms, 288 k-points, 5 steps) to 33 s (9 atoms, 784 k-points, 4 steps) on 16 vCPUs (AMD EPYC), summing to 2.0 min.", "r²SCAN single point with band energies (18 atoms, 392 k-points, bands at 214 k-points, spin-polarised): 97 s on 16 vCPUs (AMD EPYC).", "r²SCAN single point with density of states (18 atoms, 98 k-points, 784-point k-mesh for the density of states, spin-polarised): 44 s on 16 vCPUs (AMD EPYC).", "r²SCAN+SOC single point with density of states (18 atoms, 98 k-points, 784-point k-mesh for the density of states): 3.1 min on 16 vCPUs (AMD EPYC).", "Together these used 3.6 vCPU-hours."]}}